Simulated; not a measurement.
{"formula": "TiRh3", "space_group": "Pm-3m", "property": "relaxed structure and ground state", "method": {"name": "RPBE", "program": "dft", "in_general": "The crystal is relaxed with density functional theory in a plane-wave PAW code, using RPBE, a GGA functional, with spin. DFT starts from a learned potential's guess (PET-MAD or PET-OMat) where that lies near the starting structure, and from the starting structure too where the guess goes far. A few collinear magnetic orders are tried wherever a moment survives, and the relaxation keeps the starting symmetry unless such an order lowers it. All this is at 0 K, for perfectly ordered crystals, without zero-point energy, spin–orbit coupling, a Hubbard U or long-range dispersion forces."}, "structure": {"cell": {"a": 3.873}, "sites": [["Ti", "1a", 0, 0, 0], ["Rh", "3c", 0, 0.5, 0.5]], "relaxed_in": "RPBE", "starting_structure": "a measured one from the Crystallography Open Database", "before_relaxation": {"space_group": "Pm-3m", "cell": {"a": 3.822}, "sites": [["Ti", "1a", 0, 0, 0], ["Rh", "3c", 0, 0.5, 0.5]]}}, "values": {"volume_Å3_per_atom": 14.53, "density_g_per_cm3": 10.19, "formation_energy_eV_per_atom": -0.617, "band_gap_eV": 0.0, "magnetic_order": "none"}, "measured": ["Measured at an unlisted temperature: a = 3.822 Å (Transactions of the American Institute of Mining, Metallurgical and Petroleum Engineers 215, 976, 1959; COD 1537861). The relaxed volume is 4.1% larger."], "notes_on_the_results": {"notes": ["Relaxed TiRh₃: space group Pm-3m, 4 atoms in the primitive cell, 14.53 Å³ per atom, 10.19 g/cm³", "Neighbours: Ti has 12 Rh at 2.74 Å [cuboctahedron]. Rh has 4 Ti at 2.74 Å and 8 Rh at 2.74 Å [cuboctahedron]. The shortest Ti–Ti distance is 3.87 Å.", "Formation energy: −0.617 eV per atom, from hcp Ti (space group P6_3/mmc) and fcc Rh (space group Fm-3m).", "Magnetism: no moments. No lower state came from starting with parallel or opposed spins.", "Band gap (RPBE): none, so it is a metal. The density of states at the Fermi level, averaged over about 0.1 eV, is 0.96 per eV per atom."]}, "run_times": {"this_calculation": ["RPBE single point, 16 runs: from 4 s (4 atoms, 256 k-points, spin-polarised) to 18 s (8 atoms, 432 k-points, spin-polarised, light settings) on 4 vCPUs (Intel Xeon), summing to 2.0 min.", "RPBE relaxation, 2 runs (4 atoms): 4 s (686 k-points, 4 steps) and 11 s (3,456 k-points, 5 steps) on 4 vCPUs (Intel Xeon).", "RPBE single point with band energies (4 atoms, 686 k-points, bands at 140 k-points): 6 s on 4 vCPUs (Intel Xeon).", "Together these used 9.5 vCPU-minutes."]}}